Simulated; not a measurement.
{"material": "Ni(001) on Ti-ended Ti₂SC(0001) (211 MAX structure)", "family": "metal films on conducting carbides and nitrides", "design": {"metal": "Ni(001)", "substrate": "Ti2SC(0001):Ti"}, "interface": "Ni(001) on Ti-ended Ti₂SC(0001) (211 MAX structure)", "metal_structure": "fcc", "model": "A clean film on a clean face, at 0 K. It is strained to a common cell with at least six of its atoms to a layer, and never to a smaller one or a multiple of that, even where the two lattices match, so it usually meets the face at many different sites. The work of adhesion is the work to part them, or twice the metal's surface energy if that is less. The contact angle follows from it by the Young–Dupré equation.", "method": "r²SCAN+rVV10 with PAW at 450 eV, in the DFT code. The learned potential PET-MAD searched for the face's reconstruction and the film's placing, and DFT relaxed the lowest that it found, with the ceramic's lower half held and the film's outer layers rigid. There is no dipole correction. Each material's crystal and surface energy, and an insulator's band edges, were calculated once beforehand, and aren't among this design's timed runs.", "check_against_measurements": {"summary": "The work of adhesion was compared with published wetting, mostly read at second hand (Samsonov 1980, Xiao 1996, Nicholas 1998, Frage 2002, and others). Nearly all is of liquid drops, whose works were divided by 0.78, the median ratio of the liquids' measured tensions to the calculated surface energies. Only six pairs on these crystals were scored, too few for a verdict. Changes between Ag, Cu, Co and Ni on TiN were 0.89 J/m² off, against 1.68 for predicting none. The one change of substrate was 2.7 J/m² off, against a single doubtful angle for Co on ZrN, so the least change is supported only for a change of metal. On TiN and TiC, Ag, Cu, Co and Sn came out 0.5 to 1.2 J/m² too high. Pairs that reacted in the laboratory or were disputed were left out, though some are allowed here, such as Co on TiC. The angle was not scored, and the height is unchecked. Those six are all on the rock salt structure. Two that were found later, Cu on Mo₂C and Ag on Ti₂SnC, were missed by 0.1 and 0.2 J/m². The second was calculated to wet fully, so its value is just twice silver's surface energy. The other structures are unchecked, as are films of Sb, Bi and compounds.", "properties": {"work of adhesion": {"bar": "missed, with an error in a change of 1.30 J/m² where at most 0.45 was allowed, on 4 independent changes where 8 were needed", "least_change_taken_as_resolved": "1.5 J/m²"}}}, "warnings": ["This face's ending names its highest atoms, or an ionic crystal's highest cation, which needn't make up its whole outer plane.", "The pair was screened for reactions by a potential with no spin, which can miss this metal's."], "work_of_adhesion_J_per_m2": 4.92, "work_to_part_J_per_m2": 4.92, "work_to_part_before_sides_relax_J_per_m2": 5.08, "work_to_part_by_PET_MAD_J_per_m2": 4.91, "given_back_as_sides_relax_J_per_m2": {"film": 0.07, "ceramic": 0.08}, "contact_angle_degrees": 46, "metal_surface_energy_J_per_m2": 2.91, "ceramic_surface_energy_mean_of_both_faces_J_per_m2": 2.76, "first_layer_above_highest_ceramic_atom_angstrom": 2.09, "first_layer_to_nearest_ceramic_atom": {"Ni–S": {"least_angstrom": 6.13, "mean_angstrom": 6.16, "film_atoms": 15, "film_atoms_near_the_least": 15, "near_means_within_angstrom": 0.35}, "Ni–Ti": {"least_angstrom": 2.31, "mean_angstrom": 2.45, "film_atoms": 15, "film_atoms_near_the_least": 14, "near_means_within_angstrom": 0.35}, "Ni–C": {"least_angstrom": 3.16, "mean_angstrom": 3.42, "film_atoms": 15, "film_atoms_near_the_least": 9, "near_means_within_angstrom": 0.35}}, "in_the_top_angstrom_of_a_cell_of_the_bare_face": "1 Ti", "area_angstrom2": 88.4, "film_principal_strains": [0.0098, -0.0283], "angle_as_laid_between_film_shortest_in_plane_bond_and_face_shortest_repeat_degrees": 4.3, "k_mesh": [5, 2, 1], "crystals": ["Ti₂SC is indexed in P63/mmc, with a = 3.195 Å, c = 11.201 Å, as DFT relaxed it. It started from the Crystallography Open Database's entry 9008971, which PET-MAD relaxed first."], "structure_relaxed_by_PET_MAD": {"cell_angstrom": [[-4.793, 2.767, 0.0], [-7.989, -13.837, 0.0], [0.0, 0.0, 27.823]], "elements": ["S", "S", "S", "S", "S", "S", "S", "S", "S", "S", "Ti", "Ti", "Ti", "Ti", "Ti", "Ti", "Ti", "Ti", "Ti", "Ti", "C", "C", "C", "C", "C", "C", "C", "C", "C", "C", "Ti", "Ti", "Ti", "Ti", "Ti", "Ti", "Ti", "Ti", "Ti", "Ti", "S", "S", "S", "S", "S", "S", "S", "S", "S", "S", "Ti", "Ti", "Ti", "Ti", "Ti", "Ti", "Ti", "Ti", "Ti", "Ti", "C", "C", "C", "C", "C", "C", "C", "C", "C", "C", "Ti", "Ti", "Ti", "Ti", "Ti", "Ti", "Ti", "Ti", "Ti", "Ti", "Ni", "Ni", "Ni", "Ni", "Ni", "Ni", "Ni", "Ni", "Ni", "Ni", "Ni", "Ni", "Ni", "Ni", "Ni", "Ni", "Ni", "Ni", "Ni", "Ni", "Ni", "Ni", "Ni", "Ni", "Ni", "Ni", "Ni", "Ni", "Ni", "Ni", "Ni", "Ni", "Ni", "Ni", "Ni", "Ni", "Ni", "Ni", "Ni", "Ni", "Ni", "Ni", "Ni", "Ni", "Ni", "Ni", "Ni", "Ni", "Ni", "Ni", "Ni", "Ni", "Ni", "Ni", "Ni", "Ni", "Ni", "Ni", "Ni", "Ni"], "positions_angstrom": [[-7.989, -10.147, 5.5], [-11.184, -10.147, 5.5], [-6.391, -7.38, 5.5], [-9.587, -7.38, 5.5], [-4.794, -4.612, 5.5], [-7.989, -4.612, 5.5], [-3.196, -1.845, 5.5], [-6.391, -1.845, 5.5], [-1.598, 0.922, 5.5], [-4.794, 0.922, 5.5], [-9.587, -9.224, 7.004], [-7.99, -11.992, 7.004], [-7.99, -6.457, 7.004], [-6.392, -9.224, 7.004], [-6.392, -3.69, 7.004], [-4.794, -6.457, 7.004], [-4.794, -0.922, 7.004], [-3.196, -3.69, 7.004], [-3.196, 1.845, 7.004], [-1.599, -0.922, 7.004], [-6.391, -11.069, 8.258], [-9.587, -11.069, 8.258], [-4.794, -8.302, 8.258], [-7.989, -8.302, 8.258], [-3.196, -5.534, 8.258], [-6.391, -5.534, 8.258], [-1.598, -2.767, 8.258], [-4.794, -2.767, 8.258], [-0.0, 0.0, 8.258], [-3.196, 0.0, 8.258], [-7.989, -10.147, 9.351], [-11.184, -10.147, 9.351], [-6.391, -7.38, 9.351], [-9.586, -7.38, 9.351], [-4.793, -4.612, 9.351], [-7.989, -4.612, 9.351], [-3.195, -1.845, 9.351], [-6.391, -1.845, 9.351], [-1.598, 0.922, 9.351], [-4.793, 0.922, 9.351], [-9.58, -9.231, 11.058], [-7.983, -11.997, 11.05], [-7.988, -6.461, 11.07], [-6.387, -9.23, 11.066], [-6.398, -3.687, 11.062], [-4.798, -6.457, 11.07], [-4.8, -0.921, 11.046], [-3.203, -3.687, 11.054], [-3.195, 1.841, 11.043], [-1.602, -0.923, 11.041], [-7.99, -10.171, 12.758], [-11.174, -10.16, 12.736], [-6.388, -7.394, 12.776], [-9.58, -7.407, 12.779], [-4.805, -4.597, 12.776], [-7.999, -4.612, 12.773], [-3.206, -1.825, 12.734], [-6.391, -1.819, 12.754], [-1.587, 0.918, 12.734], [-4.81, 0.931, 12.733], [-11.176, -8.338, 13.876], [-9.57, -11.119, 13.868], [-9.587, -5.559, 13.926], [-8.0, -8.336, 13.908], [-8.004, -2.721, 13.89], [-6.393, -5.507, 13.908], [-6.385, 0.03, 13.867], [-4.803, -2.738, 13.891], [-4.807, 2.744, 13.857], [-3.205, 0.017, 13.837], [-9.615, -9.32, 15.056], [-7.94, -12.051, 15.036], [-7.955, -6.49, 15.031], [-6.425, -9.278, 15.027], [-6.43, -3.624, 15.031], [-4.788, -6.469, 15.051], [-4.763, -0.869, 15.049], [-3.172, -3.601, 15.02], [-3.21, 1.856, 14.992], [-1.653, -0.887, 15.037], [-8.105, 0.935, 17.006], [-5.625, 0.751, 17.029], [-7.988, 3.333, 17.028], [-8.222, -1.465, 17.19], [-10.61, 1.102, 17.057], [-10.828, -3.632, 17.095], [-8.271, -3.835, 17.078], [-10.621, -1.27, 17.187], [-10.861, -5.985, 17.203], [-13.259, -3.416, 17.217], [-13.458, -8.178, 17.042], [-10.99, -8.366, 17.011], [-13.281, -5.777, 17.05], [-13.548, -10.634, 17.03], [-15.9, -7.988, 17.034], [-9.266, 2.262, 18.805], [-6.831, 2.08, 18.802], [-4.384, 1.906, 18.776], [-9.365, -0.109, 18.837], [-6.907, -0.305, 18.814], [-11.939, -2.335, 18.868], [-9.492, -2.551, 18.862], [-7.034, -2.718, 18.867], [-12.061, -4.729, 18.875], [-9.599, -4.888, 18.869], [-14.621, -6.93, 18.81], [-12.189, -7.133, 18.821], [-9.732, -7.335, 18.846], [-14.716, -9.341, 18.776], [-12.267, -9.516, 18.802], [-8.11, 0.984, 20.589], [-5.66, 0.8, 20.589], [-8.004, 3.383, 20.589], [-8.217, -1.414, 20.589], [-10.56, 1.169, 20.589], [-10.773, -3.628, 20.589], [-8.323, -3.812, 20.589], [-10.666, -1.229, 20.589], [-10.879, -6.026, 20.589], [-13.223, -3.443, 20.589], [-13.436, -8.24, 20.589], [-10.986, -8.424, 20.589], [-13.329, -5.842, 20.589], [-13.542, -10.638, 20.589], [-15.886, -8.056, 20.589], [-9.282, 2.276, 22.323], [-6.832, 2.091, 22.323], [-4.382, 1.907, 22.323], [-9.388, -0.122, 22.323], [-6.938, -0.307, 22.323], [-11.945, -2.336, 22.323], [-9.495, -2.521, 22.323], [-7.045, -2.705, 22.323], [-12.051, -4.735, 22.323], [-9.601, -4.919, 22.323], [-14.608, -6.948, 22.323], [-12.158, -7.133, 22.323], [-9.708, -7.318, 22.323], [-14.714, -9.347, 22.323], [-12.264, -9.531, 22.323]]}, "structure_relaxed_by_DFT": {"cell_angstrom": [[-4.793, 2.767, 0.0], [-7.989, -13.837, 0.0], [0.0, 0.0, 27.823]], "elements": ["S", "S", "S", "S", "S", "S", "S", "S", "S", "S", "Ti", "Ti", "Ti", "Ti", "Ti", "Ti", "Ti", "Ti", "Ti", "Ti", "C", "C", "C", "C", "C", "C", "C", "C", "C", "C", "Ti", "Ti", "Ti", "Ti", "Ti", "Ti", "Ti", "Ti", "Ti", "Ti", "S", "S", "S", "S", "S", "S", "S", "S", "S", "S", "Ti", "Ti", "Ti", "Ti", "Ti", "Ti", "Ti", "Ti", "Ti", "Ti", "C", "C", "C", "C", "C", "C", "C", "C", "C", "C", "Ti", "Ti", "Ti", "Ti", "Ti", "Ti", "Ti", "Ti", "Ti", "Ti", "Ni", "Ni", "Ni", "Ni", "Ni", "Ni", "Ni", "Ni", "Ni", "Ni", "Ni", "Ni", "Ni", "Ni", "Ni", "Ni", "Ni", "Ni", "Ni", "Ni", "Ni", "Ni", "Ni", "Ni", "Ni", "Ni", "Ni", "Ni", "Ni", "Ni", "Ni", "Ni", "Ni", "Ni", "Ni", "Ni", "Ni", "Ni", "Ni", "Ni", "Ni", "Ni", "Ni", "Ni", "Ni", "Ni", "Ni", "Ni", "Ni", "Ni", "Ni", "Ni", "Ni", "Ni", "Ni", "Ni", "Ni", "Ni", "Ni", "Ni"], "positions_angstrom": [[-7.989, -10.147, 5.5], [-11.184, -10.147, 5.5], [-6.391, -7.38, 5.5], [-9.587, -7.38, 5.5], [-4.794, -4.612, 5.5], [-7.989, -4.612, 5.5], [-3.196, -1.845, 5.5], [-6.391, -1.845, 5.5], [-1.598, 0.922, 5.5], [-4.794, 0.922, 5.5], [-9.587, -9.224, 7.004], [-7.99, -11.992, 7.004], [-7.99, -6.457, 7.004], [-6.392, -9.224, 7.004], [-6.392, -3.69, 7.004], [-4.794, -6.457, 7.004], [-4.794, -0.922, 7.004], [-3.196, -3.69, 7.004], [-3.196, 1.845, 7.004], [-1.599, -0.922, 7.004], [-6.391, -11.069, 8.258], [-9.587, -11.069, 8.258], [-4.794, -8.302, 8.258], [-7.989, -8.302, 8.258], [-3.196, -5.534, 8.258], [-6.391, -5.534, 8.258], [-1.598, -2.767, 8.258], [-4.794, -2.767, 8.258], [-0.0, 0.0, 8.258], [-3.196, 0.0, 8.258], [-7.989, -10.147, 9.351], [-11.184, -10.147, 9.351], [-6.391, -7.38, 9.351], [-9.586, -7.38, 9.351], [-4.793, -4.612, 9.351], [-7.989, -4.612, 9.351], [-3.195, -1.845, 9.351], [-6.391, -1.845, 9.351], [-1.598, 0.922, 9.351], [-4.793, 0.922, 9.351], [-9.582, -9.229, 11.053], [-7.985, -11.995, 11.045], [-7.987, -6.459, 11.063], [-6.387, -9.226, 11.056], [-6.397, -3.688, 11.055], [-4.797, -6.458, 11.065], [-4.8, -0.922, 11.045], [-3.202, -3.687, 11.048], [-3.195, 1.844, 11.036], [-1.602, -0.923, 11.038], [-7.99, -10.167, 12.74], [-11.179, -10.161, 12.724], [-6.383, -7.392, 12.752], [-9.58, -7.401, 12.755], [-4.802, -4.598, 12.754], [-7.995, -4.614, 12.752], [-3.205, -1.833, 12.72], [-6.394, -1.826, 12.737], [-1.594, 0.922, 12.725], [-4.804, 0.932, 12.724], [-11.177, -8.334, 13.856], [-9.574, -11.108, 13.854], [-9.583, -5.558, 13.897], [-8.0, -8.332, 13.88], [-8.003, -2.729, 13.869], [-6.384, -5.517, 13.884], [-6.382, 0.027, 13.849], [-4.802, -2.739, 13.873], [-4.809, 2.751, 13.844], [-3.205, 0.015, 13.827], [-9.615, -9.303, 14.989], [-7.952, -12.04, 14.98], [-7.949, -6.486, 14.975], [-6.423, -9.272, 14.972], [-6.429, -3.636, 14.977], [-4.783, -6.468, 14.985], [-4.766, -0.882, 14.987], [-3.17, -3.611, 14.97], [-3.208, 1.853, 14.958], [-1.646, -0.898, 14.98], [-8.106, 0.932, 16.999], [-5.633, 0.756, 17.042], [-7.99, 3.339, 17.046], [-8.218, -1.479, 17.184], [-10.598, 1.108, 17.056], [-10.817, -3.623, 17.09], [-8.276, -3.84, 17.076], [-10.615, -1.27, 17.178], [-10.864, -5.975, 17.194], [-13.263, -3.414, 17.202], [-13.465, -8.184, 17.052], [-10.994, -8.365, 17.008], [-13.287, -5.783, 17.046], [-13.546, -10.632, 17.038], [-15.9, -7.994, 17.043], [-9.265, 2.258, 18.806], [-6.833, 2.077, 18.802], [-4.386, 1.908, 18.781], [-9.366, -0.115, 18.83], [-6.913, -0.312, 18.81], [-11.938, -2.338, 18.858], [-9.487, -2.551, 18.862], [-7.029, -2.724, 18.858], [-12.062, -4.724, 18.863], [-9.6, -4.893, 18.868], [-14.623, -6.927, 18.811], [-12.184, -7.126, 18.816], [-9.726, -7.33, 18.836], [-14.713, -9.342, 18.781], [-12.264, -9.513, 18.802], [-8.109, 0.984, 20.589], [-5.659, 0.8, 20.589], [-8.002, 3.382, 20.589], [-8.215, -1.414, 20.589], [-10.558, 1.169, 20.589], [-10.772, -3.628, 20.589], [-8.322, -3.812, 20.589], [-10.665, -1.23, 20.589], [-10.878, -6.026, 20.589], [-13.221, -3.444, 20.589], [-13.434, -8.24, 20.589], [-10.984, -8.425, 20.589], [-13.328, -5.842, 20.589], [-13.541, -10.639, 20.589], [-15.884, -8.056, 20.589], [-9.28, 2.276, 22.322], [-6.83, 2.091, 22.322], [-4.381, 1.907, 22.322], [-9.387, -0.123, 22.322], [-6.937, -0.307, 22.322], [-11.943, -2.337, 22.322], [-9.493, -2.521, 22.322], [-7.044, -2.706, 22.322], [-12.05, -4.735, 22.322], [-9.6, -4.919, 22.322], [-14.606, -6.949, 22.322], [-12.156, -7.133, 22.322], [-9.706, -7.318, 22.322], [-14.713, -9.347, 22.322], [-12.263, -9.532, 22.322]]}, "run_times": ["search of a film's placings with PET-MAD (140 atoms): 51 s on 16 vCPUs (AMD EPYC).", "r²SCAN+rVV10 relaxation of a slab (140 atoms): 515 s on 60 vCPUs (AMD EPYC).", "r²SCAN+rVV10 relaxation of a slab, 4 runs (60 to 80 atoms): 234 to 900 s each on 16 vCPUs (AMD EPYC, Intel Xeon)."]}